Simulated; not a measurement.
{"formula": "SnO2", "space_group": "Pbcn", "property": "point defect", "of": {"defect": "Al on Sn's site"}, "method": {"name": "r²SCAN supercell at one k-point, searched from several starting structures in PBEsol, relaxed in VASP, given its energies by single points in our DFT code, corrected for its size, and set against HSE06's band edges", "program": "VASP 6.6.1 for the supercells' structures, with our DFT code for their energies, our DFT code for the band edges and the permittivity, and pydefect 0.10.1 for the correction", "known_error": "Twenty-four acceptors' levels were 0.26 eV from measured ones on average, and mostly too deep, and localised holes were up to 0.8 eV too deep; formation energies were 0.5 eV off for Schottky and Frenkel pairs, nearly all in halides, and a like calculation of neutral oxygen vacancies was 0.8 eV off. All those tests but the oxygen vacancies' had VASP's energies for the supercells, and not our DFT code's. The cells weren't relaxed again in our DFT code, which would usually change the energies only slightly. A capture's relaxation and emission peak are more sensitive to that."}, "notes": ["Charges from +3 to −1 were calculated, in a supercell of 96 atoms whose images lie 11.1 Å apart. There, at one mean-value k-point, away from Γ, VASP relaxed 16 defect structures with PBEsol, and then, with r²SCAN, the best at each charge that the defect held. A relaxation stops, often at its first step in the second functional, once it is predicted to gain under 4 meV more in the first or 8 meV in the second, and that gain is counted. One that runs out of steps may have up to 50 meV left. The size correction (after Kumagai and Oba) uses a static permittivity of 11.4 to 12.0 by axis.", "O₂ is taken as no richer than at 1000 K and 1 bar, and all else is at 0 K.", "Each charge's spin was chosen at a k-point that splits degenerate levels, and in PBEsol unless another came close there, so a higher one may be the true one. Only the nearest neighbours are listed, so longer bonds may be left out. HSE06 often makes so wide a gap too narrow, by a few tenths of an eV or, in the widest, by over 2 eV, so levels may lie further from one edge or both than is given, and one just inside the true gap may be missed. The edges' error also passes into the formation energies of charged states, and of those with a shallow or localised carrier.", "The remaining notes are on the crystal's structure and ground state.", "The gap of an oxide of Zn, Cd, In or tetravalent Sn in r²SCAN is often half the real one."], "caution": "Some of these results are doubtful; see the notes after them.", "structure": {"cell": {"a": 4.731, "b": 5.745, "c": 5.239}, "sites": [["Sn", "4c", 0, 0.1651, 0.25], ["O", "8d", 0.2298, 0.1077, 0.5789]], "relaxed_in": "r²SCAN", "starting_structure": "a calculated one from the Open Quantum Materials Database"}, "values": {"host_band_gap_eV": 3.13, "stable_charges": [0, -1], "further_charges_may_be_stable": true, "transition_levels": [{"charges": "0/-1", "above_valence_band_eV": 1.46, "below_conduction_band_eV": 1.68, "kind": "hole localised at the defect"}], "formation_energy_with_fermi_level_at_valence_band_top_eV": {"0": 2.24, "-1": 3.69}, "formation_energy_with_fermi_level_in_mid_gap_eV": 2.13, "growth_for_these_energies": {"favours_the_defect": "most", "chemical_potentials_from_elements_at_0_K_eV": {"Al": -6.62, "Sn": -3.36}, "in_equilibrium_with": ["O₂ gas at 1000 K and 1 bar", "solid Al₂O₃ from the Materials Project"]}, "unpaired_electrons": {"0": 1, "-1": 0}, "capture_of_a_carrier": {"charge_before": 0, "captures": "electron", "zero_phonon_line_eV": 1.68, "relaxation_energy_eV": 1.09, "mean_phonon_energy_meV": 54, "huang_rhys_factor": 20.3, "classical_barrier_to_nonradiative_capture_eV": 0.08, "emission_peak_if_radiative_eV": null, "emission_width_at_300_K_eV": null}}, "ground_state": {"method": "r²SCAN", "program": "our DFT code", "energy_above_hull_meV_per_atom": 17, "magnetic_order": "none"}, "notes_on_the_results": {"notes": ["Aligned by the mean electrostatic potential, HSE06's valence-band top lies 0.89 eV below r²SCAN's, and its conduction-band bottom 0.14 eV above r²SCAN's, whose gap is 2.10 eV with the supercell's settings. These values leave out spin–orbit coupling, which hardly changes the ground state's gap. Unless it is said below, a deep level stays put while those edges move, so its depth changes by that edge's shift.", "The formation energies and levels are from single points in our DFT code with r²SCAN, at the same k-point, on the structures that VASP relaxed: the perfect cell's and the defect's at charges of +3, +2, +1, 0 and −1, and also as the trapped hole distorts it. The elements' energies are our DFT code's too, as the chemical potentials are. The structures, the spins, the orbitals that decide which states count and the relaxation that follows a capture are VASP's. So are r²SCAN's own gap and band edges above, and the energy by which the perfect crystal traps a carrier, which therefore compares only roughly with the energies here.", "At the level (0/−1) the hole is localised on a single O (one with 1 Al and 2 Sn neighbours). Its energy is taken from the orbital that it empties, in the distorted cell with that orbital filled, since r²SCAN would spread it out, and moves with the valence-band top from r²SCAN to HSE06.", "At a charge of −1, it has 6 O at 1.94 to 2.00 Å, where Sn had 6 O at 2.04 to 2.11 Å. At a charge of +1, with two unpaired electrons and 60% of the atoms' spin on four O, it has 6 O at 1.92 to 1.97 Å, where Sn had 6 O at 2.04 to 2.11 Å. At a charge of +2, with three unpaired electrons and 67% of the atoms' spin on four O, it has 6 O at 1.90 to 1.94 Å, where Sn had 6 O at 2.04 to 2.11 Å. At a charge of 0 the defect has the localised hole. 79% of its orbital is on one O, with 8% on another O nearby. The first O's bond to Al, of 1.94 Å, lengthens by 0.11 Å, and its 2 bonds to Sn, of 2.07 to 2.10 Å, lengthen by 0.14 Å.", "At a charge of 0 the defect can capture an electron from the conduction-band bottom, which frees 1.68 eV. The atoms then move, by 2.5 amu^½ Å in mass-weighted distance, and give 1.09 eV to phonons, so the emission peaks at 0.58 eV. Of that relaxation, 0.29 eV is the correction for the cell's size, mostly for the ions' polarisation beyond it. The motion and its forces are only those within the cell. By the forces that set off that motion, the phonons' mean energy is 54 meV, and so the Huang–Rhys factor is 20. That makes the band 0.57 eV wide at half its height in the cold, and 0.65 eV at 300 K. The two states' parabolas cross 0.08 eV up, which is the classical barrier to capture without light. Any error in HSE06's gap passes into these energies. Stiff modes rule the phonons' mean energy, so the Huang–Rhys factor is a lower bound. By these energies so much of what the capture frees goes to phonons that it would hardly give light, so its peak and width are only for information. In our tests in GaN, this method's emission peaks were 0.15 to 0.9 eV too low.", "At a charge of +2 the last hole lies on the host, is repelled by the defect, and is bound by less than the valence-band top moves from r²SCAN to HSE06, so that charge isn't counted. At a charge of +1, but for the move of the valence-band top to HSE06's, holes are bound hardly more deeply than in the perfect crystal, if at all, and may lie on the host. So that charge isn't counted. By this method a hole also traps itself in the perfect crystal, by 0.66 eV, so no more than the rest of its depth binds it to the defect. Whether a charge more positive than 0 is stable isn't known, since that turns on an energy that this method can't give.", "These numbers aren't settled, and are only for information. With the Fermi level at the valence-band top, the formation energy came out at 0.82 eV at a charge of +2 and 1.50 eV at +1. Counted from the valence-band top, the runs put the level (+2/+1) at 0.69 eV and the level (+1/0) at 0.73 eV.", "The remaining notes are on the crystal's structure and ground state.", "The crystal lies 17 meV per atom above another structure of this formula, one from the Materials Project in space group P4_2/mnm."]}, "run_times": {"this_property": ["Our DFT code, r²SCAN single point, 8 runs: from 7 s (12 atoms, 72 k-points) to 2.4 min (96 atoms, 1 k-point, spin-polarised, charged cell) on 4 vCPUs (Intel Xeon), summing to 8.5 min.", "Our DFT code, HSE06 single point with band energies (12 atoms, 64 k-points, bands at 2 k-points): 21 s on 16 vCPUs (Intel Xeon 6975P-C).", "Our DFT code, r²SCAN single point with band energies (12 atoms, 128 k-points, bands at 4 k-points): 5 s on 4 vCPUs (AMD EPYC).", "Our DFT code, r²SCAN DFPT Γ-point phonons, permittivity and Born charges with their ground state (12 atoms, 120 k-points, further k-points of its own for the field's response): 2.6 min on 4 vCPUs (Intel Xeon 6975P-C).", "pydefect, finite-size charge corrections, 28 runs: 2 to 4 s each on 4 vCPUs, summing to 70 s.", "Our DFT code, r²SCAN single point with band energies (12 atoms, 128 k-points, bands at 18 k-points): 16 s on 4 vCPUs (Intel Xeon).", "Its runs, timed or not, include those on the perfect crystal, and any on an element, but not those behind its hull of competing phases."]}}